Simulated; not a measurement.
{"formula": "BaMg9Al3", "space_group": "C2/m", "property": "orbital make-up of the electronic states", "method": {"name": "r²SCAN, with Löwdin's projections of the states", "program": "our DFT code", "known_error": "In our tests on 61 crystals, our DFT code and VASP agreed within 0.05 eV on a centre and 1 point on a share nine times in ten, but another choice of orbitals often changes a share by 10 to 60% of itself, and typically moves a centre by 0.1 eV, or by 0.3 for an early metal's d and 0.7 for a metal's p."}, "notes": ["Our DFT code projects the states on free atoms' orbitals, made orthogonal by Löwdin's method, and our own script averages over energy, so counts and shares are approximate.", "A shell's centre is the mean energy of the middle 80% of its filled states, over all its element's atoms, and its marks are the means around their 10% and 90% points. Its count includes its share of the bonds, so a formally empty shell has one too.", "Energies are from the Fermi level, and states are counted down to −17 eV. A shell may have gaps between its marks, so its centre is a mean and needn't be a level. Weight in a distant band can pull a mark far out, and the centre too.", "Densities of states are of both spins, and are converged to about 5%, except beside narrow peaks and in dips. Those at the Fermi level are averaged over about 0.1 eV, so beside a steep edge they take in its tail.", "The empty d shell of Ba is projected on for the shares, and not for the counts.", "The d shell of Ba is wide enough to take in part of the neighbours' states, so its weight at the Fermi level can be too high.", "These states are calculated without spin–orbit coupling, which would split Ba 5p."], "caution": "Some of these results are doubtful; see the notes after them.", "values": {"filled_shells": {"Ba 5p": {"electrons_per_atom": 6.0, "centre_eV": -13.63, "lower_mark_eV": -13.7, "upper_mark_eV": -13.6}, "Al 3p": {"electrons_per_atom": 3.4, "centre_eV": -2.58, "lower_mark_eV": -5.3, "upper_mark_eV": -0.6}}, "states_at_the_fermi_level_per_eV_per_atom": 0.33, "mean_states_per_eV_per_atom_in_ranges_from_the_fermi_level": {"−1.5 to 0 eV": 0.41, "−0.3 to 0 eV": 0.38, "0 to 0.3 eV": 0.32, "0 to 1.5 eV": 0.42}, "shares_at_the_fermi_level_percent": {"Al 3p": 25, "Ba 5d": 16, "the rest": 59}, "states_at_the_fermi_level_per_eV_per_atom_of_its_element": {"Ba 5d": 0.69, "Al 3p": 0.36}}, "structure": {"cell": {"a": 5.788, "b": 14.413, "c": 7.766, "beta": 112.04}, "sites": [["Ba", "2a", 0, 0, 0], ["Mg", "2c", 0, 0, 0.5], ["Mg", "8j", 0.1053, 0.3876, 0.218], ["Mg", "8j", 0.1776, 0.1788, 0.3505], ["Al", "2d", 0, 0.5, 0.5], ["Al", "4e", 0.25, 0.25, 0]], "relaxed_in": "r²SCAN", "starting_structure": "a calculated one from the Alexandria database"}, "ground_state": {"method": "r²SCAN", "program": "our DFT code", "energy_above_hull_meV_per_atom": 15, "magnetic_order": "none"}, "notes_on_the_results": {"notes": ["Within 1.5 eV of the Fermi level the density of states, per eV and atom and averaged over about 0.1 eV, is highest (0.52) at +1.15 eV. Within 1.5 eV of the Fermi level it is lowest (0.30) at +0.10 eV.", "The rest of the states lies in shells that aren't named, such as most elements' outer s, or in no orbital, as between the atoms. At the Fermi level it is so large that the named shells are a poor description. Most metals' empty p shells aren't projected on, so their neighbours' counts and shares take in part of that weight."]}, "run_times": {"this_property": ["Our DFT code, r²SCAN single point with density of states, 2 runs (13 atoms, 245 k-points, 1,521-point k-mesh for the density of states): 43 to 50 s each on 16 vCPUs (AMD EPYC).", "Of these, the runs added for the analysis of the shells (methods run: r²SCAN) used 11 vCPU-minutes.", "Of these, the runs added for the analysis of the Fermi level (methods run: r²SCAN) used 13 vCPU-minutes.", "A calculation may also rest on runs that weren't added for it."]}}